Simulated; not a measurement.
{"formula": "BaSn0.7Zr0.3(PO4)2", "space_group": "C2/m", "property": "random alloy", "of": {"alloy": "BaSn1-xZrx(PO4)2", "x": 0.3}, "method": {"name": "r²SCAN on a special quasirandom cell of 120 atoms, at 0 K and without the entropy of mixing; the gap is HSE06's without spin–orbit coupling, self-consistent on one k-point, plus what a dense mesh adds in the end members, and with degenerate band edges averaged", "program": "The DFT code, and icet 4.0 for the arrangement"}, "notes": ["A point with no name holds a band edge of an end member, and in the alloy may lie on a valley's slope.", "In our tests two codes' mixing energies differed by up to 1.3 meV per atom, which here would be 0.07 eV in the interaction parameter.", "The cell holds only 3 Zr atoms, so it is a rough stand-in for a random alloy, above all for the bowing.", "The distances are means over each shared site's 6 nearest atoms.", "Coordinates of k are in the reciprocal axes of the conventional cell."], "values": {"band_gap_eV": 6.07, "band_gap_with_spin_orbit_eV": 6.07, "gap_type": "indirect", "valence_top_at": "zone-boundary point k = (1, 0, 0)", "conduction_bottom_at": "Γ", "least_direct_gap_eV": 6.21, "gaps_to_the_conduction_edge_at_other_points_eV": {"near k = (0.28, 0, −0.18)": 6.28, "zone-boundary point k = (0, 0, 0.5)": 6.33}, "bowing_at_this_x_eV": -0.26, "end_members_gaps_in_this_structure_eV": {"BaSn(PO4)2": 5.94, "BaZr(PO4)2": 6.17}, "mixing_energy_meV_per_atom": 1.3, "interaction_parameter_eV_per_shared_site": 0.073, "formation_energy_eV_per_atom": -2.738, "density_g_per_cm3": 4.2, "volume_Å3_per_atom": 14.44, "volume_above_vegards_law_percent": -0.1, "mean_nearest_neighbour_distances_Å": {"Sn–O": 2.04, "Zr–O": 2.08}}, "structure": {"cell": {"a": 8.307, "b": 5.282, "c": 7.92, "beta": 94.39}, "sites": [["Ba", "2a", 0, 0, 0], [{"Sn": 0.7, "Zr": 0.3}, "2c", 0, 0, 0.5], ["P", "4i", 0.3695, 0, 0.7113], ["O", "4i", 0.239, 0, 0.5645], ["O", "4i", 0.3118, 0, 0.8876], ["O", "8j", 0.0236, 0.2616, 0.3093]], "relaxed_in": "r²SCAN", "starting_structure": "one between the relaxed BaSn(PO4)2 and BaZr(PO4)2, both begun in the structure of BaSn(PO4)2, which is a measured one from the Crystallography Open Database"}, "ground_state": {"method": "r²SCAN", "program": "dft", "energy_above_hull_meV_per_atom": 1}, "notes_on_the_results": {"notes": ["The structure is the supercell's average, in BaSn(PO4)2's symmetry, and the atoms lie up to 0.13 Å from its sites. A learned potential took the relaxation's first steps, and DFT finished it.", "The formation energy is relative to bcc Ba, grey Sn, ω-Zr (lower in r²SCAN than its usual form), black P (measured enthalpies usually start from red P or else from white P, which lies higher) and O₂ molecules."], "on_the_method": {"known_error": "In our tests on 19 crystals other than halides to which it gave over 6 eV, HSE06 missed the measured gap, mostly an edge of absorption, by 0.65 eV on average, and was usually too narrow."}}, "run_times": {"this_property": ["r²SCAN single point, 3 runs (12 atoms): from 8 s (32 k-points) to 14 s (63 k-points, spin-polarised) on 4 vCPUs (AMD EPYC), summing to 35 s.", "r²SCAN relaxation (12 atoms, 63 k-points, 6 steps): 15 s on 4 vCPUs (AMD EPYC).", "r²SCAN single point with band energies (12 atoms, 63 k-points, bands at 121 k-points): 8 s on 16 vCPUs (AMD EPYC).", "r²SCAN single point with band energies (12 atoms, 63 k-points, bands at 21 k-points): 13 s on 4 vCPUs (AMD EPYC).", "r²SCAN+SOC single point with band energies (12 atoms, 32 k-points, bands at 10 k-points): 7 s on 16 vCPUs (AMD EPYC).", "The learned potential PET-MAD, first guess at the structure, which DFT may not use (12 atoms): 13 s on 4 vCPUs (AMD EPYC).", "r²SCAN single point, 5 runs (12 atoms): from 11 s (80 k-points) to 17 s (240 k-points) on 4 vCPUs (AMD EPYC), summing to 65 s.", "r²SCAN relaxation, 2 runs (12 atoms): 9 s (36 k-points, 7 steps) and 12 s (48 k-points, 5 steps) on 4 vCPUs (AMD EPYC).", "r²SCAN relaxation (120 atoms, 2×2×2 k-mesh, 6 steps): 84 s on 16 vCPUs (AMD EPYC).", "r²SCAN single point with band energies, 2 runs: 8 s (12 atoms, 48 k-points, bands at 106 k-points) and 24 s (120 atoms, 1 k-point, bands at 4 k-points) on 16 vCPUs (AMD EPYC).", "r²SCAN single point with band energies, 4 runs (12 atoms): from 6 s (10 k-points, bands at 4 k-points) to 12 s (48 k-points, bands at 32 k-points) on 4 vCPUs (AMD EPYC), summing to 32 s.", "The learned potential PET-MAD, relaxations of the shaken end members, with the choice of their supercell (120 atoms): 3.6 min on 4 vCPUs (AMD EPYC).", "HSE06 single point with band energies, 4 runs (12 atoms, bands at 4 k-points): from 12 s (30 k-points) to 17 s (10 k-points) on 16 vCPUs (AMD EPYC), summing to 58 s.", "icet and the learned potential PET-MAD, search for a special quasirandom structure, and its relaxation to start DFT from (120 atoms): 1.9 min on 4 vCPUs (AMD EPYC).", "r²SCAN+SOC single point with band energies, 2 runs (12 atoms, 10 k-points, bands at 4 k-points): 13 s each on 4 vCPUs (AMD EPYC).", "HSE06 single point with unfolded bands (120 atoms, 1 k-point, bands at 4 k-points): 55 min on 16 vCPUs (AMD EPYC).", "Together these used 16 vCPU-hours.", "Of these, the runs added for a random alloy's supercell (methods run: r²SCAN, a learned potential, HSE06, r²SCAN+SOC) used 16 vCPU-hours.", "A calculation may also rest on runs that weren't added for it.", "Its runs, timed or not, include those on its pure end members."]}}